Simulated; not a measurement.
{"formula": "YBiO4", "space_group": "P2/c", "property": "elastic stiffness", "method": {"name": "r²SCAN, from the stresses under strains of about 1% with the atoms relaxed, at 0 K", "program": "dft", "known_error": "In our tests of r²SCAN on semiconductors and insulators without moments, the bulk modulus was typically 6% from the measured one (167 crystals), and the shear modulus 4%, mostly too high (57)."}, "notes": ["The constants are the independent ones, in Voigt's notation, with x along a and y in the plane of a and b.", "The first three moduli are a polycrystal's, as Hill's means of Reuss's and Voigt's bounds, and they give the sound speeds and the Debye temperature. The hydrostatic bulk modulus is a single crystal's, in the limit of zero pressure. The minimum conductivity is Cahill's estimate of what vibrations alone would carry in the same solid fully disordered, at high temperature, and isn't the crystal's.", "An elastically stable crystal can still have unstable vibrations.", "The values leave out spin–orbit coupling.", "The remaining notes are on the crystal's structure and ground state.", "The gap in r²SCAN is typically 20 to 30% too narrow, by our tests."], "caution": "Some of these results are doubtful; see the notes after them.", "values": {"bulk_modulus_GPa": 134, "shear_modulus_GPa": 42.6, "young_modulus_GPa": 116, "poisson_ratio": 0.36, "elastically_stable": true, "elastic_constants_GPa": {"C11": 281, "C12": 80.8, "C13": 105, "C22": 211, "C23": 88.6, "C33": 251, "C44": 39.8, "C55": 18.9, "C66": 50.4, "C15": 29.5, "C25": 21.2, "C35": -6.0, "C46": -7.0}, "density_g_per_cm3": 7.62, "hydrostatic_bulk_modulus_GPa": 124, "bulk_modulus_bounds_GPa": [124, 144], "shear_modulus_bounds_GPa": [32.1, 53.1], "universal_anisotropy_index": 3.4, "bulk_over_shear_modulus": 3.15, "young_moduli_along_x_y_z_GPa": [183, 150, 164], "linear_compressibilities_along_x_y_z_per_TPa": [2.87, 4.03, 1.15], "longitudinal_sound_speed_km_per_s": 5.0, "transverse_sound_speed_km_per_s": 2.36, "mean_sound_speed_km_per_s": 2.66, "debye_temperature_K": 336, "minimum_lattice_thermal_conductivity_W_per_m_K": 0.97}, "structure": {"cell": {"a": 5.251, "b": 5.509, "c": 5.469, "beta": 94.39}, "sites": [["Y", "2e", 0, 0.2341, 0.25], ["Bi", "2f", 0.5, 0.7147, 0.25], ["O", "4g", 0.2442, 0.0593, 0.5709], ["O", "4g", 0.2529, 0.4508, 0.9779]], "relaxed_in": "r²SCAN", "starting_structure": "a calculated one, made by putting other elements into a structure from the Materials Project or the Crystallography Open Database and relaxing it with the learned potential PET-OMat"}, "ground_state": {"method": "r²SCAN", "program": "dft", "energy_above_hull_meV_per_atom": 0, "magnetic_order": "none"}, "notes_on_the_results": {"notes": ["The crystal is so anisotropic that its polycrystal's shear modulus, and what follows from that, is only a rough guide."]}, "run_times": {"this_property": ["r²SCAN relaxation in a fixed cell for the elastic constants, 6 runs (12 atoms, 126 k-points): from 9 s (5 steps) to 13 s (4 steps) on 16 vCPUs, summing to 68 s.", "r²SCAN relaxation in a fixed cell for the elastic constants, 3 runs (12 atoms, 126 k-points): from 19 s to 48 s (both of those: 5 steps) on 4 vCPUs (Intel Xeon), summing to 89 s.", "Together these used 24 vCPU-minutes."]}}